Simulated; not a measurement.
{"formula": "Y5NiZn4", "space_group": "P4/mmm", "property": "orbital make-up of the electronic states", "method": {"name": "r²SCAN, with Löwdin's projections of the states", "program": "our DFT code", "known_error": "In our tests on 61 crystals, our DFT code and VASP agreed within 0.05 eV on a centre and 1 point on a share nine times in ten, but another choice of orbitals often changes a share by 10 to 60% of itself, and typically moves a centre by 0.1 eV, or by 0.3 for an early metal's d and 0.7 for a metal's p."}, "notes": ["Our DFT code projects the states on free atoms' orbitals, made orthogonal by Löwdin's method, and our own script averages over energy, so counts and shares are approximate.", "A shell's centre is the mean energy of the middle 80% of its filled states, over all its element's atoms, and its marks are the means around their 10% and 90% points. Its count includes its share of the bonds, so a formally empty shell has one too.", "In our tests against measurement (in arXiv:1505.05245 and arXiv:2007.11150), r²SCAN put the d states of Zn and Cd 1.6 to 3.2 eV too high.", "Energies are from the Fermi level, and states are counted down to −12 eV, or −17 for Y 4d and Zn 3d. A shell may have gaps between its marks, so its centre is a mean and needn't be a level. Weight in a distant band can pull a mark far out, and the centre too.", "Densities of states are of both spins, and are converged to about 5%, except beside narrow peaks and in dips. Those at the Fermi level are averaged over about 0.1 eV, so beside a steep edge they take in its tail.", "The rest of the states lies in shells that aren't named, such as most elements' outer s, or in no orbital, as between the atoms. Most metals' empty p shells aren't projected on, so their neighbours' counts and shares take in part of that weight.", "The d shell of Y is wide enough to take in part of the neighbours' states, so its weight in the filled states and at the Fermi level can be too high."], "values": {"filled_shells": {"Y 4d": {"electrons_per_atom": 2.5, "centre_eV": -1.8, "lower_mark_eV": -4.5, "upper_mark_eV": -0.3}, "Ni 3d": {"electrons_per_atom": 8.9, "centre_eV": -1.74, "lower_mark_eV": -2.2, "upper_mark_eV": -1.0}, "Zn 3d": {"electrons_per_atom": 9.9, "centre_eV": -7.23, "lower_mark_eV": -7.3, "upper_mark_eV": -7.1}}, "states_at_the_fermi_level_per_eV_per_atom": 0.8, "mean_states_per_eV_per_atom_in_ranges_from_the_fermi_level": {"−1.5 to 0 eV": 0.72, "−0.3 to 0 eV": 0.69, "0 to 0.3 eV": 0.82, "0 to 1.5 eV": 0.66}, "shares_at_the_fermi_level_percent": {"Y 4d": 70, "Ni 3d": 5, "Zn 3d": 1, "the rest": 24}, "states_at_the_fermi_level_per_eV_per_atom_of_its_element": {"Y 4d": 1.12, "Ni 3d": 0.36, "Zn 3d": 0.021}}, "structure": {"cell": {"a": 3.515, "c": 17.71}, "sites": [["Y", "1a", 0, 0, 0], ["Y", "2g", 0, 0, 0.2041], ["Y", "2g", 0, 0, 0.4085], ["Ni", "1d", 0.5, 0.5, 0.5], ["Zn", "2h", 0.5, 0.5, 0.1024], ["Zn", "2h", 0.5, 0.5, 0.3047]], "relaxed_in": "r²SCAN", "starting_structure": "a calculated one from the Alexandria database"}, "ground_state": {"method": "r²SCAN", "program": "our DFT code", "energy_above_hull_meV_per_atom": 13, "magnetic_order": "none"}, "notes_on_the_results": {"notes": ["Within 1.5 eV of the Fermi level the density of states, per eV and atom and averaged over about 0.1 eV, is highest (1.12) at the lower end of that range. Within 1.5 eV of the Fermi level it is lowest (0.39) at +1.15 eV."]}, "run_times": {"this_property": ["Our DFT code, r²SCAN single point with density of states (10 atoms, 300 k-points, 1,444-point k-mesh for the density of states): 20 s on 16 vCPUs (AMD EPYC)."]}}